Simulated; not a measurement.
{"formula": "Nb3SiC", "space_group": "Cmcm", "property": "phonon-limited electrical resistivity", "method": {"name": "Harmonic phonons and their coupling to the electrons by linear response in r²SCAN, without spin–orbit coupling, and then the Boltzmann equation, whose result our own script scales to the converged plasma energy", "program": "dft", "known_error": "In our tests it gave 0.35 to 1.6 times the measured resistivities of 37 compounds, and typically 0.85 times."}, "notes": ["The mesh of phonons stands for a supercell 13 Å wide. The electrons' smearing of 0.4 eV, with which the phonons were calculated, can hide a weak charge-density wave. For the sums over the Fermi surface, the phonons and their coupling were interpolated onto a much denser mesh.", "The resistivity that is given without an axis is the inverse of the conductivity's mean over directions, the mean free path is a mean too, and the plasma energy a root mean square.", "In our tests on 20 superconductors, λ in r²SCAN was typically 1.5 times the value inferred from experiment."], "caution": "Some of these results are doubtful; see the notes after them.", "values": {"resistivity_300K_microohm_cm": 40, "resistivity_by_axis_300K_microohm_cm": {"a": 62, "b": 52, "c": 25}, "resistivity_rise_300K_percent_per_K": 0.41, "resistivity_77K_microohm_cm": 4.3, "resistivity_of_8nm_wire_along_best_of_three_axes_300K_microohm_cm": 34, "current_weighted_mean_free_path_300K_nm": 4.6, "drude_lifetime_300K_fs": 9.3, "electronic_thermal_conductivity_by_wiedemann_franz_300K_W_per_m_K": 19, "plasma_energy_eV": 3.6, "plasma_energy_by_axis_eV": {"a": 2.9, "b": 3.2, "c": 4.7}, "root_mean_square_fermi_speed_1e6_m_per_s": 0.41, "states_of_both_spins_at_fermi_level_per_eV_per_atom": 0.44, "electron_phonon_coupling_lambda": 0.46, "transport_electron_phonon_coupling": 0.5, "phonon_energy_below_which_half_of_the_transport_coupling_lies_meV": 23, "phonon_energy_below_which_half_of_the_resistivity_at_77K_lies_meV": 20}, "structure": {"cell": {"a": 3.336, "b": 10.416, "c": 8.289}, "sites": [["Nb", "4c", 0, 0.0565, 0.25], ["Nb", "8f", 0, 0.364, 0.0545], ["Si", "4c", 0, 0.7454, 0.25], ["C", "4a", 0, 0, 0]], "relaxed_in": "r²SCAN", "starting_structure": "a calculated one, made by putting other elements into a structure from the Materials Project or the Crystallography Open Database and relaxing it with the learned potential PET-OMat"}, "ground_state": {"method": "r²SCAN", "program": "dft", "energy_above_hull_meV_per_atom": 0, "magnetic_order": "none"}, "notes_on_the_results": {"notes": ["In μΩ cm, the resistivity is 1207 times the transport coupling, λ_tr, over the square of the plasma energy in eV, times 0.88 for how fully 300 K excites the phonons, and times 0.99 for the rest: the current favours the states that scatter least, and the bands change within kT of the Fermi level. The rise with temperature and the value at 77 K are by Ziman's formula, which at 77 K lay 10 to 80% above the full Boltzmann equation in our tests.", "The wire is a square one along c, the best of three directions at right angles, whose walls scatter every electron diffusely. Wires in other directions may differ: in our two tests on cubic metals, they gave up to 7% more in NiAl, and about twice as much in ReO₃.", "The mean free path isn't scaled to the converged plasma energy, and its convergence with the mesh for the Fermi surface wasn't checked. With an eighth of the points on the mesh for the Fermi surface, the resistivity comes out within 1%, and the wire's differs by under 1%. The full mesh's density of states is within 3% of the converged one. The phonons' own mesh wasn't refined. At q = (0, 0, 0.5), q = (0, 1, 0.5) and q = (0.5, 0.5, 0) in the reciprocal axes of the cell that is given, where a distortion would double the primitive cell, the phonons are merely interpolated, so an instability there could be missed."]}, "run_times": {"this_property": ["r²SCAN single point, 2 runs (10 atoms): 8 s (80 k-points) and 20 s (600 k-points) on 4 vCPUs (AMD EPYC).", "r²SCAN relaxation (10 atoms, 288 k-points, 2 steps): 6 s on 16 vCPUs (AMD EPYC).", "r²SCAN DFPT electron–phonon coupling with its ground state, Boltzmann resistivity and Eliashberg equations (10 atoms, 324 k-points, 12-point q-mesh, 6,144-point fine k- and q-mesh): 56 min on 60 vCPUs (AMD EPYC).", "Together these used 56 vCPU-hours."]}}